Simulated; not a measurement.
{"formula": "Ba2WO3F4", "space_group": "Cc", "property": "large polarons", "method": {"name": "r²SCAN, by Fröhlich's model and Feynman's solution of it, from the band masses, the Born charges and the vibrations at Γ", "program": "dft", "known_error": "In our tests on six simple semiconductors and halides, the electrons' coupling lay within 20% of the value that follows from measurements in five (listed by Devreese, arXiv:cond-mat/0004497) and was half of it in CuCl (whose measured phonon we took from memory), and holes, edges of d or f bands and compounds of Pb, Bi or Po weren't tested."}, "notes": ["Spin–orbit coupling is left out. Where an edge is made of the levels of W, other than s levels, it can change that carrier's mass severalfold, and the other values change with the mass.", "Masses are in electron masses, at the polar phonons' energy from each band edge, and α is the Fröhlich coupling. The model leaves out short-range forces, which can trap a carrier whatever its α.", "Here k is in the reciprocal vectors of the cell that is given.", "The remaining notes are on the crystal's structure and ground state.", "In a wide-gap oxide of Ti, V, Nb, Ta, Mo or W, the gap in r²SCAN is typically 0 to 15% below the measured edge of absorption, by our tests.", "With spin–orbit coupling a gap in r²SCAN is usually too narrow, so it needn't be nearer the real one than the gap without."], "values": {"electron_frohlich_coupling": 9.54, "electron_polaron_binding_meV": null, "electron_polaron_mass_m_e": null, "hole_frohlich_coupling": 18.4, "hole_polaron_binding_meV": null, "hole_polaron_mass_m_e": null, "mean_longitudinal_polar_phonon_meV": 47}, "structure": {"cell": {"a": 11.481, "b": 9.438, "c": 7.186, "beta": 126.06}, "sites": [["Ba", "4a", 0, 0.1181, 0], ["Ba", "4a", 0.2076, 0.3246, 0.6716], ["W", "4a", 0.3827, 0.031, 0.5483], ["O", "4a", 0.0583, 0.4077, 0.1783], ["O", "4a", 0.2833, 0.1835, 0.3929], ["O", "4a", 0.3674, 0.0607, 0.7919], ["F", "4a", 0.0022, 0.1507, 0.3785], ["F", "4a", 0.1886, 0.0834, 0.893], ["F", "4a", 0.32, 0.4628, 0.0567], ["F", "4a", 0.4619, 0.1664, 0.1905]], "relaxed_in": "r²SCAN", "starting_structure": "a calculated one from the Materials Project"}, "ground_state": {"method": "r²SCAN", "program": "dft", "energy_above_hull_meV_per_atom": 0, "magnetic_order": "none"}, "notes_on_the_results": {"notes": ["ε∞ is 2.99 and ε₀ is 14.3, and 1/ε∞ − 1/ε₀, as a mean over directions, is 0.263. The longitudinal polar modes that screen most lie between 29 and 105 meV. One mean stands for them only roughly.", "Electrons, at the zone-boundary point k = (0, 1, 0): the conductivity mass is 2.0, and α uses ⟨√m⟩² = 3.8. Summed over the polar modes, α is 9.54, and with a mean phonon of 43 meV the length √(ħ/2mω) is 4.8 Å. The polaron is bound by 544 meV, and its mass is 490. With the band's anisotropy, the coupling adds to the polaron's mass, to first order, as α = 15.99 would in a round band. By direction and band, the masses run from about 0.69 to 25 or more, so one mass stands for them only roughly. The polaron's binding and mass count as no value, since so strongly coupled a carrier may well trap itself and hop, which a large polaron's model doesn't describe. Many carriers would lie further from the edge than the band was followed, so the conductivity mass and the polaron's mass are rough.", "Holes, at a point near k = (0.7, 0.02, 0.05): the conductivity mass is 14, and α uses ⟨√m⟩² = 15. Summed over the polar modes, α is 18.45, and with a mean phonon of 45 meV the length √(ħ/2mω) is 2.4 Å. The polaron is bound by 1750 meV, and its mass is 40000. With the band's anisotropy, the coupling adds to the polaron's mass, to first order, as α = 23.66 would in a round band. By direction and band, the masses run from about 4.3 to 36 or more, so one mass stands for them only roughly. The polaron's binding and mass count as no value, since so strongly coupled a carrier may well trap itself and hop, which a large polaron's model doesn't describe. Many carriers would lie further from the edge than the band was followed, so the conductivity mass and the polaron's mass are rough.", "Each band within 0.12 eV of an edge is calculated out to 0.4 Å⁻¹ from it, and interpolated smoothly between the calculated directions. The conductivity mass is from the carriers' mean squared speed in those bands, by Boltzmann's weights. Their kT is set to two fifths of the phonons' energy, so that a parabolic band's current would be carried at that energy.", "For the coupling and the range of masses, a band is taken as a parabola in each direction, which understates α and the polaron's mass where it flattens further out. Where it doesn't reach the phonons' energy, the parabola is fitted where it comes nearest to that, and is rough. In the coupling, a split-off band counts by its Boltzmann factor at 300 K, or is left out if it's over 0.04 eV away and flat in some direction. A polaron's mass is the conductivity mass times the factor that Feynman's whole solution gives for the ellipsoid that best fits its band."]}, "run_times": {"this_property": ["r²SCAN DFPT Γ-point phonons, permittivity and Born charges with their ground state (20 atoms, 32 k-points, further k-points of its own for the field's response): 57 s on 16 vCPUs (AMD EPYC).", "r²SCAN single point with band energies, 2 runs (20 atoms, 32 k-points): 23 s (bands at 105 k-points) and 47 s (bands at 393 k-points) on 16 vCPUs (AMD EPYC).", "r²SCAN single point with band energies (20 atoms, 32 k-points, bands at 1 k-point): 18 s on 4 vCPUs (Intel Xeon).", "Together these used 35 vCPU-minutes."]}}